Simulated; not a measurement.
{"formula": "BaBiTe2F", "space_group": "P4/nmm", "property": "electric field gradients and quadrupole couplings", "method": {"name": "r²SCAN+rVV10", "program": "dft", "known_error": "In our tests on 74 crystals, 83 quadrupole couplings of various elements lay typically 10% from the measured ones, and within 25% four times in five, though small ones can be far off."}, "notes": ["The gradients are for atoms at rest. Vzz is the tensor's principal value of largest size. A coupling is the size of eQVzz/h, for the isotope's tabulated quadrupole moment Q (Stone, IAEA, INDC(NDS)-0833, 2021, and for Bi arXiv:2503.19488). A site's number counts its element's sites in the structure's order. The gradients are calculated with harder PAW data than usual, which can change the gradients at elements other than Bi by about a tenth.", "Spin–orbit coupling is left out, which can move the gradients at and beside Bi and Te. In our tests it moved some heavy elements' by next to nothing, and Bi's in Bi₂Se₃ by over half.", "The remaining notes are on the crystal's structure and ground state.", "The ground state's two gaps alone don't show whether spin–orbit coupling has inverted the bands.", "Without spin–orbit coupling, the gap in r²SCAN+rVV10 of a compound of Pb, Bi or Po can be far wider than the real one, as it is in PbTe and Bi₂Te₃.", "With spin–orbit coupling a gap in r²SCAN+rVV10 is usually too narrow, unless the bands are inverted, so it needn't be nearer the real one than the gap without."], "structure": {"origin_choice": 2, "cell": {"a": 4.461, "c": 15.795}, "sites": [["Ba", "2c", 0.25, 0.25, 0.0919], ["Bi", "2c", 0.25, 0.25, 0.628], ["Te", "2c", 0.25, 0.25, 0.4026], ["Te", "2c", 0.25, 0.25, 0.8075], ["F", "2a", 0.75, 0.25, 0]], "relaxed_in": "r²SCAN+rVV10", "starting_structure": "a calculated one from the Alexandria database"}, "values": {"sites": {"Ba": {"Vzz_1e21_V_per_m2": 6.03, "asymmetry": 0.0, "isotope": "137Ba", "quadrupole_coupling_size_MHz": 34.4, "highest_NQR_line_MHz": 17.2}, "Bi": {"Vzz_1e21_V_per_m2": -33.4, "asymmetry": 0.0, "Vzz_axis": "along c (towards a neighbouring Te)", "isotope": "209Bi", "quadrupole_coupling_size_MHz": 341, "highest_NQR_line_MHz": 56.8}, "Te1": {"Vzz_1e21_V_per_m2": -42.3, "asymmetry": 0.0}, "Te2": {"Vzz_1e21_V_per_m2": 44.3, "asymmetry": 0.0}, "F": {"Vzz_1e21_V_per_m2": 0.051, "asymmetry": 0.0}}}, "ground_state": {"method": "r²SCAN+rVV10", "program": "dft", "energy_above_hull_meV_per_atom": 43, "magnetic_order": "none"}, "notes_on_the_results": {"notes": ["By Löwdin's projections, Bi's p orbital along the axis of Vzz holds 0.90 electrons, and the two across it 0.83 each on average. These counts move charge from anions to cations, so they compare only between sites with like neighbours, and to about 0.03 electron. In our tests an imbalance of under 0.2 electron followed the gradient poorly."]}, "run_times": {"this_property": ["r²SCAN+rVV10 single point with electric field gradients (10 atoms, 144 k-points, 800 eV cutoff): 60 s on 4 vCPUs (AMD EPYC).", "r²SCAN+rVV10 single point (10 atoms, 144 k-points): 26 s on 4 vCPUs (AMD EPYC).", "Together these used 5.7 vCPU-minutes."]}}